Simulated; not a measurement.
{"formula": "Ca2W3O8", "space_group": "Cm", "property": "piezoelectric response", "method": {"name": "r²SCAN+U (U = 3 eV on W), from the Berry phases and stresses of strained cells, the Born charges and the vibrations at Γ, at 0 K", "program": "dft", "known_error": "In our tests of r²SCAN on three crystals like wurtzite, d₃₃ was 2 to 20% from the measured one, and a soft crystal's coefficients, or those whose electrons' and atoms' parts largely cancel, can be much further off."}, "notes": ["The coefficients are the independent ones of one domain, in Voigt's notation, with x along a and y in the plane of a and b. e is for a held strain, and d for a free crystal. Both change sign in the inverted crystal.", "The values leave out spin–orbit coupling.", "The remaining notes are on the crystal's structure and ground state.", "A U works against bonds between atoms of Mo or W, and favours moments in their place. There are such bonds in this crystal, whose energy above the hull may therefore be much too high, unless the competing phases have them too.", "In our tests on oxides, the gap in r²SCAN with a U missed measured ones by 0.5 eV on average, and was about as often too wide as too narrow."], "caution": "The crystal's structure or ground state is in some doubt; see the notes after the results.", "values": {"largest_longitudinal_e_C_per_m2": 0.8, "largest_longitudinal_d_pC_per_N": 6.3, "largest_shear_d_pC_per_N": 10.3, "size_of_hydrostatic_d_pC_per_N": 0.8, "largest_longitudinal_g_mV_m_per_N": 56.5, "largest_thickness_coupling_k2_percent": 2.6, "largest_shear_thickness_coupling_k2_percent": 6.1, "largest_clamped_film_e31f_C_per_m2": 0.79, "largest_harvesting_figure_GPa": 6.0, "e_C_per_m2": {"e11": -0.19, "e12": 0.06, "e13": 0.41, "e15": 0.24, "e24": -0.06, "e26": -0.1, "e31": -0.04, "e32": -0.03, "e33": 0.46, "e35": 0.37}, "d_pC_per_N": {"d11": -2.4, "d12": 0.0, "d13": 2.7, "d15": 5.3, "d24": -0.4, "d26": -3.0, "d31": -1.9, "d32": -0.6, "d33": 3.1, "d35": 7.4}, "elastic_constants_GPa": {"C11": 220, "C12": 73.5, "C13": 105, "C22": 265, "C23": 104, "C33": 299, "C44": 74.0, "C55": 64.5, "C66": 30.1, "C15": 11.3, "C25": -9.4, "C35": -29.6, "C46": 8.8}}, "structure": {"cell": {"a": 11.528, "b": 5.834, "c": 5.065, "beta": 105.64}, "sites": [["Ca", "2a", 0, 0, 0], ["Ca", "2a", 0.4416, 0, 0.3269], ["W", "2a", 0.714, 0, 0.0996], ["W", "4b", 0.2142, 0.2694, 0.6687], ["O", "2a", 0.1162, 0, 0.7185], ["O", "2a", 0.3082, 0, 0.5777], ["O", "2a", 0.5797, 0, 0.7378], ["O", "2a", 0.8195, 0, 0.5308], ["O", "4b", 0.117, 0.2771, 0.2647], ["O", "4b", 0.3333, 0.2698, 0.0352]], "relaxed_in": "r²SCAN+U (U = 3 eV on W)", "starting_structure": "a calculated one from the Open Quantum Materials Database"}, "ground_state": {"method": "r²SCAN+U", "program": "dft", "energy_above_hull_meV_per_atom": 170, "magnetic_order": "none"}, "notes_on_the_results": {"notes": ["The longitudinal e is largest in size along (x, y, z) = (0.47, 0.00, 0.88), at +0.80 C/m². Of that, +0.12 comes from the electrons with the atoms held, and +0.68 from the atoms' shifts, to which the vibration at 180 cm⁻¹ (66% Ca and 29% W, by kinetic energy) gives +0.39.", "A plate's most nearly longitudinal thickness vibration has a coupling k² of up to 2.6%, with the plate's normal along (x, y, z) = (0.56, 0.00, 0.83). Along it, the static permittivity with the cell held is 11.5, and the stiffness against stretching is 232 GPa. A shear thickness vibration's k² is up to 6.1%, with the normal along (x, y, z) = (0.91, 0.00, 0.41). Its motion is along (x, y, z) = (−0.41, 0.00, 0.91), with an e of 0.52 C/m² in size and a stiffness at zero field of 51.3 GPa. The static permittivity along that normal is 9.1.", "In a film that its substrate holds in the plane, the transverse coefficient e₃₁,f, which is the charge on its faces for a stretch in the plane, is up to 0.79 C/m² in size, with the film's normal along (x, y, z) = (0.58, 0.00, 0.82). With that normal, e₃₁,f is −0.79 C/m² for a stretch along (x, y, z) = (0.82, 0.00, −0.58), against −0.30 for one across that. Of the −0.79, −0.11 comes from the electrons with the atoms held, and −0.68 from the atoms' shifts, to which the vibration at 488 cm⁻¹ (97% O, by kinetic energy) gives −0.34. The harvesting figure e₃₁,f²/ε is up to 6.0 GPa, with the normal along (x, y, z) = (0.62, 0.00, 0.79), where e₃₁,f is 0.78 C/m² in size and the film's relative permittivity is 11.4.", "In size, the largest longitudinal d is 6.3 pC/N, along (x, y, z) = (0.48, 0.00, 0.88). The largest voltage coefficient g of a plate with electrodes on its faces, which is d over the free crystal's permittivity, both along its normal, is 56.5 mV m/N, along (x, y, z) = (0.55, 0.00, 0.83). The largest shear coefficient of any cut is 10.3 pC/N in size, with the field along (x, y, z) = (0.90, 0.00, 0.44), and the shear in a plane that contains the field. The hydrostatic coefficient, which is the polarisation that an equal pressure on all sides gives, is 0.8 pC/N in size.", "The remaining notes are on the crystal's structure and ground state.", "The lowest calculated mixture of competing phases rests on the fitted energy of W, with which that metal's compounds are usually off by 0.1 eV for each of its atoms, and seldom by over 0.3. Alloys and other metal-rich compounds of W are left out in r²SCAN+U, and one of them might lower the mixture."]}, "run_times": {"this_property": ["r²SCAN+U DFPT Γ-point phonons, permittivity and Born charges with their ground state (13 atoms, 96 k-points, further k-points of its own for the field's response): 55 s on 16 vCPUs (AMD EPYC).", "r²SCAN+U single point with Berry-phase polarisation, 5 runs (13 atoms, 252 k-points): 38 to 42 s each on 4 vCPUs (Intel Xeon), summing to 3.3 min.", "r²SCAN+U single point with Berry-phase polarisation, 4 runs (13 atoms, 252 k-points): 15 to 18 s each on 16 vCPUs, summing to 64 s.", "Together these used 45 vCPU-minutes."]}}